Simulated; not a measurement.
{"material": "amorphous Si₇₇N₂₃ at 2.655 g/cm³", "family": "covalent amorphous films", "design": {"base": "Si", "second": "N", "second_percent": 23, "third": null, "third_percent": 0, "fourth": null, "fourth_percent": 0, "packing": 105}, "nominal_atomic_percent": {"N": 23.0, "Si": 77.0}, "method": "One cell of this glass, which learned potentials quenched from the melt and DFT then relaxed. One cell's values scatter about the glass's. Springs hindered gas molecules from forming while it was hot, and where there is Si they also hinder any O from bonding to C or H. The density is an input. So fast a quench leaves far more dangling bonds than a real film has, and the composition may really crystallise or unmix. VASP then calculated the cells in r²SCAN+rVV10 at one k-point, without spin. A cell counts as relaxed if no force is over 0.15 eV/Å. A learned potential proposes how the ions follow a strain or a field, and directions in which it slides are pinned. That can leave one cell's modulus a fifth too high. The moduli are Voigt's averages, an upper bound. Neighbours are counted within 0.4 Å of the sum of their covalent radii but not across four-membered rings, and their means are over the atoms other than hydrogen. The mean bond length averages each kind of bond's median, and leaves out bonds to hydrogen. The formation energy is from the elements' crystals and molecules, whose runs had their own cutoff and k-meshes, with no correction. The electrons' responses are plain r²SCAN's. The spectrum is of independent electrons on a finer mesh, with the empty bands raised by HSE06's shift. The index is at 633 nm, from ε∞ in a finite field, with that spectrum's dispersion. A defect's absorption can pull a cell's index below √ε∞.", "check_against_measurements": {"summary": "Against measurements on deposited films, at their measured densities, this method's mean error, and its root-mean-square error in a change, were: Young's modulus 15% high and 31% (9 cases, and 4 with no value); index 31% high and 76% (10 cases, and 7 with no value); dielectric constant κ 4% low and 23% (13 cases, and 1 with no value). Over amorphous materials of all sorts, they were 1% high and 2% for 50 bond lengths, and 1% high and 13% for 53 coordination numbers. The index did no better than predicting no change. No formation energy or thermal conductivity was compared.", "properties": {"Young's modulus": {"bar": "missed, with an error in a change of 31%, against a bar of 22% and 143% for predicting no change", "least_change_taken_as_resolved": "37%"}, "dielectric constant κ": {"bar": "missed, with an error in a change of 23%, against a bar of 15% and 40% for predicting no change", "least_change_taken_as_resolved": "27%"}, "mean bond length": {"bar": "missed, with an error in a change of 2.7% among films, against a bar of 2% and 22% for predicting no change", "least_change_taken_as_resolved": "4%"}, "mean coordination number": {"bar": "missed, with an error in a change of 13% (15% among films), against a bar of 10% and 69% for predicting no change", "least_change_taken_as_resolved": "17%"}}, "failed": {"refractive index": "an error in a change of 76%, against a bar of 3.5% and 18% for predicting no change"}}, "atoms_in_the_cell": {"N": 24, "Si": 79}, "density_g_per_cm3": 2.655, "youngs_modulus_gpa": 151.0, "mean_coordination": 3.786, "mean_bond_length_angstrom": 2.113, "formation_energy_ev_per_atom": -0.21, "pressure_gpa": 3.51, "bulk_modulus_gpa": 94.103, "shear_modulus_gpa": 61.254, "failures": [], "structure_from_the_learned_potential": {"cubic_cell_side_angstrom": 11.691, "positions_angstrom": {"N": [[6.512, 2.895, 2.684], [1.835, 2.937, 1.816], [11.512, 4.505, 2.968], [4.815, 10.804, 3.682], [9.026, 8.958, 3.067], [11.59, 1.628, 3.375], [1.933, 3.366, 4.519], [3.85, 0.927, 1.763], [9.133, 6.045, 3.186], [2.809, 1.683, 11.134], [1.045, 0.388, 1.204], [11.504, 7.406, 2.551], [3.081, 3.22, 8.997], [9.2, 0.251, 3.055], [3.353, 4.319, 0.01], [4.371, 4.251, 5.629], [6.347, 5.415, 3.901], [11.49, 10.348, 2.971], [9.184, 3.14, 3.438], [4.047, 4.204, 2.868], [4.41, 1.805, 4.307], [6.44, 5.681, 6.61], [2.162, 0.046, 3.748], [1.994, 5.788, 1.842]], "Si": [[1.742, 4.061, 8.289], [6.174, 1.81, 4.035], [11.332, 5.335, 11.275], [7.799, 6.726, 6.236], [9.117, 0.489, 9.265], [8.202, 11.439, 11.276], [5.985, 2.517, 10.934], [2.377, 1.484, 1.051], [9.103, 5.711, 10.884], [5.341, 5.636, 5.287], [11.202, 0.372, 0.345], [3.13, 9.706, 7.995], [9.847, 10.379, 3.557], [9.936, 1.627, 3.928], [11.012, 9.035, 6.993], [4.544, 7.815, 5.384], [1.117, 0.502, 8.726], [6.21, 5.678, 0.697], [9.778, 7.512, 2.445], [3.791, 11.571, 6.77], [2.628, 9.971, 11.438], [0.822, 3.089, 3.193], [4.201, 5.805, 11.305], [3.779, 1.914, 8.022], [11.513, 3.658, 9.604], [8.154, 2.881, 2.025], [0.85, 9.951, 8.504], [8.681, 2.056, 7.608], [1.926, 11.265, 5.42], [7.301, 10.468, 5.686], [11.264, 6.725, 7.296], [5.92, 8.999, 10.719], [6.527, 11.222, 3.456], [3.862, 8.641, 9.896], [7.717, 4.044, 0.029], [1.756, 6.411, 8.366], [5.914, 11.183, 11.177], [11.148, 1.397, 10.003], [1.046, 7.032, 10.568], [4.679, 9.094, 3.378], [0.305, 5.808, 1.949], [3.042, 0.275, 10.139], [9.117, 0.836, 1.387], [9.188, 6.113, 8.004], [2.808, 8.983, 1.884], [0.744, 8.819, 3.07], [2.633, 7.877, 6.655], [5.725, 4.483, 2.606], [10.108, 0.993, 6.158], [7.622, 6.578, 3.924], [4.029, 6.446, 9.119], [2.843, 4.316, 1.636], [9.585, 10.48, 5.836], [9.961, 9.737, 11.122], [3.634, 3.373, 4.34], [1.14, 3.402, 6.088], [9.879, 3.96, 7.939], [7.239, 8.761, 8.843], [7.158, 8.78, 2.978], [0.699, 0.142, 2.872], [9.083, 7.737, 0.303], [7.485, 6.508, 9.47], [6.87, 2.214, 6.227], [0.67, 1.174, 6.565], [3.677, 3.065, 10.615], [5.507, 0.995, 1.17], [9.993, 4.643, 3.778], [9.359, 9.851, 8.814], [6.867, 7.918, 0.836], [3.783, 0.447, 3.41], [10.905, 4.738, 5.977], [0.541, 9.276, 10.665], [5.892, 5.321, 8.212], [5.497, 0.809, 9.291], [6.081, 0.189, 7.043], [2.591, 7.015, 0.714], [5.133, 3.438, 7.005], [6.463, 8.577, 6.609], [1.115, 9.039, 5.38]]}}, "structure_relaxed_by_dft": {"cubic_cell_side_angstrom": 11.691, "positions_angstrom": {"N": [[6.402, 2.594, 2.427], [1.778, 2.969, 1.771], [11.488, 4.486, 2.965], [4.827, 10.759, 3.608], [9.047, 8.909, 3.141], [11.577, 1.612, 3.359], [1.943, 3.331, 4.488], [3.865, 1.103, 1.766], [9.127, 6.015, 3.159], [2.805, 1.733, 11.105], [1.06, 0.366, 1.175], [11.5, 7.387, 2.512], [3.035, 3.204, 8.924], [9.201, 0.193, 3.063], [3.344, 4.357, 0.018], [4.357, 4.208, 5.642], [6.413, 5.215, 3.892], [11.493, 10.332, 3.004], [9.119, 3.082, 3.347], [4.066, 4.133, 2.841], [4.453, 1.758, 4.316], [6.5, 5.549, 6.609], [2.19, 0.059, 3.693], [2.017, 5.807, 1.882]], "Si": [[1.704, 4.066, 8.22], [6.211, 1.68, 4.043], [11.392, 5.349, 11.278], [7.834, 6.655, 6.277], [8.968, 0.826, 9.366], [8.09, 11.461, 11.222], [5.949, 2.859, 10.739], [2.345, 1.523, 1.026], [9.216, 5.887, 10.791], [5.402, 5.543, 5.283], [11.195, 0.297, 0.319], [3.084, 9.621, 7.941], [9.847, 10.344, 3.626], [9.915, 1.587, 3.902], [11.142, 8.972, 6.754], [4.636, 7.758, 5.394], [0.932, 0.449, 8.697], [6.28, 5.726, 0.688], [9.769, 7.497, 2.425], [3.822, 11.487, 6.778], [2.652, 9.929, 11.347], [0.805, 3.077, 3.174], [4.264, 5.819, 11.323], [3.736, 1.82, 8.05], [11.543, 3.696, 9.614], [8.188, 2.771, 1.868], [0.773, 9.891, 8.437], [8.722, 2.186, 7.523], [1.992, 11.238, 5.365], [7.309, 10.47, 5.932], [11.231, 6.725, 7.303], [5.823, 9.19, 10.87], [6.567, 11.032, 3.75], [3.905, 8.603, 9.851], [7.834, 4.175, 11.668], [1.817, 6.363, 8.289], [5.83, 11.413, 11.404], [11.101, 1.468, 10.045], [1.2, 6.908, 10.497], [4.659, 9.032, 3.364], [0.317, 5.787, 1.946], [2.896, 0.341, 10.068], [9.145, 0.705, 1.36], [9.149, 6.238, 8.172], [2.797, 8.998, 1.832], [0.758, 8.801, 3.02], [2.691, 7.771, 6.59], [5.73, 4.428, 2.531], [10.125, 1.002, 6.15], [7.628, 6.5, 3.937], [4.1, 6.382, 9.11], [2.831, 4.32, 1.641], [9.591, 10.477, 5.924], [10.299, 9.798, 11.27], [3.653, 3.324, 4.34], [1.11, 3.377, 6.05], [9.877, 4.089, 7.979], [7.132, 8.813, 9.0], [7.18, 8.722, 3.04], [0.697, 0.13, 2.85], [9.094, 7.881, 0.287], [7.323, 6.54, 9.61], [6.88, 2.266, 6.196], [0.703, 1.144, 6.521], [3.612, 3.157, 10.551], [5.404, 1.599, 1.071], [9.946, 4.597, 3.755], [9.055, 10.188, 9.341], [6.862, 7.987, 0.868], [3.817, 0.439, 3.361], [10.866, 4.744, 5.964], [0.638, 9.092, 10.566], [5.937, 5.257, 8.228], [5.605, 0.933, 9.406], [6.105, 0.282, 7.166], [2.635, 7.002, 0.71], [5.104, 3.385, 7.031], [6.508, 8.509, 6.712], [1.241, 8.998, 5.289]]}}, "run_times": ["melt and quenches on learned NEPs in LAMMPS, and an anneal on PET-MAD-S 1.6, 6 runs (97 to 103 atoms): 2,986 to 4,535 s each on 4 vCPUs (AMD EPYC, Intel Xeon).", "r²SCAN+rVV10 relaxation in VASP, 6 runs (97 to 103 atoms): 288 to 1,839 s each on 16 vCPUs (AMD EPYC, Intel Xeon).", "r²SCAN response to a field in VASP, 4 runs (97 to 103 atoms): 985 to 4,440 s each on 16 vCPUs (AMD EPYC, Intel Xeon).", "r²SCAN+rVV10 force constants in VASP, 4 runs (97 to 103 atoms): 396 to 1,180 s each on 16 vCPUs (AMD EPYC).", "r²SCAN+rVV10 elastic constants in VASP, 6 runs (97 to 103 atoms): 959 to 1,840 s each on 16 vCPUs (AMD EPYC, Intel Xeon).", "HSE06 levels in VASP, 4 runs (97 to 103 atoms): 125 to 160 s each on 16 vCPUs (AMD EPYC, Intel Xeon).", "r²SCAN optical spectrum in VASP, 4 runs (97 to 103 atoms): 392 to 546 s each on 16 vCPUs (AMD EPYC, Intel Xeon)."]}